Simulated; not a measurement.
{"formula": "Y2IrPtC", "space_group": "P4/mmm", "property": "electric field gradients and quadrupole couplings", "method": {"name": "r²SCAN", "program": "dft", "known_error": "These runs use's own PAW data, which differ from the ground state's."}, "notes": ["The gradients are for atoms at rest. Vzz is the tensor's principal value of largest size. A coupling is the size of eQVzz/h, for the isotope's tabulated quadrupole moment Q (Stone, IAEA, INDC(NDS)-0833, 2021).", "Spin–orbit coupling is left out, which can move the gradients at and beside Ir and Pt. In our tests it moved some heavy elements' by next to nothing, and Bi's in Bi₂Se₃ by over half.", "We haven't compared a gradient at Pt with measurement, so the known error doesn't cover it."], "caution": "Some of these results are doubtful; see the notes after them.", "structure": {"cell": {"a": 4.972, "c": 3.796}, "sites": [["Y", "2e", 0, 0.5, 0.5], ["Ir", "1a", 0, 0, 0], ["Pt", "1c", 0.5, 0.5, 0], ["C", "1b", 0, 0, 0.5]], "relaxed_in": "r²SCAN", "starting_structure": "a calculated one from the Alexandria database"}, "values": {"sites": {"Y": {"Vzz_1e21_V_per_m2": -12.3, "asymmetry": 0.43}, "Ir": {"Vzz_1e21_V_per_m2": -78.2, "asymmetry": 0.0, "Vzz_axis": "along c (towards a neighbouring C)", "isotope": "191Ir", "quadrupole_coupling_size_MHz": 1542, "highest_NQR_line_MHz": 771}, "Pt": {"Vzz_1e21_V_per_m2": 4.8, "asymmetry": 0.0}, "C": {"Vzz_1e21_V_per_m2": -3.51, "asymmetry": 0.0}}}, "ground_state": {"method": "r²SCAN", "program": "dft", "energy_above_hull_meV_per_atom": 71, "magnetic_order": "none"}, "notes_on_the_results": {"notes": ["By Löwdin's projections in the DFT code, Ir's d orbitals hold 7.77 electrons, and dxy + dx²−y² − (dxz + dyz)/2 − dz² is +0.65, with z along the axis of Vzz. These counts move charge from anions to cations, so they compare only between sites with like neighbours, and to about 0.03 electron. A positive imbalance makes Vzz more positive, but uneven p orbitals, which aren't counted, often outweigh it.", "The gradient at Pt is what is left of large parts that cancel.", "The gradient at Ir is less sure than the known error says.", "At Y, Pt and C, a coarser mesh of k-points may change the gradient by up to a quarter, or by 0.04 × 10²¹ V/m² where it is small."]}, "run_times": {"this_property": ["r²SCAN single point with electric field gradients (5 atoms, 4,312 k-points): 30 s on 4 vCPUs (Intel Xeon).", "r²SCAN single point with electric field gradients on a coarser k-mesh as a check (5 atoms, 1,944 k-points): 11 s on 4 vCPUs (Intel Xeon).", "r²SCAN single point (5 atoms, 882 k-points): 11 s on 4 vCPUs (AMD EPYC).", "Together these used 3.5 vCPU-minutes."]}}